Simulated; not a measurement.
{"film": "organosilicate glass (SiCOH) with one methyl group to three Si", "guest": "Rh", "charge": "+1", "method": "Plane-wave PAW DFT in our DFT code, at Γ, in fixed periodic cells with one added atom of the guest. Many starts were proposed by a learned potential, and r²SCAN found every structure here, with a cutoff of 330 eV, coarse grids and a held total spin. Energies are single points at those structures, with a free spin and the program's search for lower electronic states, in r²SCAN, r²SCAN+rVV10 and PBEsol at 570 eV, and in HSE06 and DD-PBE0 at 510 eV. (The cutoffs are smooth, and the program's warnings quote their upper ends, 10% higher.) Another method may prefer another site, spin or path than r²SCAN's. DD-PBE0 is PBE0 with 1/ε∞ of exact exchange, here 0.48. A full shell with a wide gap was tested for a magnetic state only in r²SCAN. There is no spin–orbit coupling, and no thermal or zero-point term. A cell's highest filled and lowest empty Kohn–Sham levels are given where they lie at the guest, shifted for its images, which can put them outside the gap.", "cells": "The film is modelled by 5 periodic cells, with no surface, which were chosen from 12 for a low energy and a wide gap. Each was built from chosen groups, with no dangling bond, by Wooten, Winer and Weaire's bond switching on our own rough springs, at a chosen 1.72 g/cm³, so its chemistry is assumed, and a deposited film has more defects. The learned potential PET-MAD-S 1.6 then relaxed each, with or without a brief anneal, and kept whichever of 60 or more local disturbances lowered it, and r²SCAN+rVV10 relaxed it to zero stress. This record uses 3 of them.", "check_against_measurements": "This film and charge haven't been checked. In the method's main check, which it missed, singly charged ions' barriers in SiO₂ and As₂Se₃ were about a quarter too low. Six looser comparisons were from 56% too low to 31% too high, and four disputed or doubtful measurements were missed by factors of 2 to 9.", "known_errors": "Cells' barriers scatter by a median 21% of their mean. A missed chain leaves a barrier too high, and a missed site too low. Searched twice as hard from another seed, 11 barriers under 2.8 eV moved by a mean of 7% (37% at worst). Higher ones are usually too high: 11 moved by a mean of 12% (39% at worst), mostly downwards. The RPA, at r²SCAN's structures, differed from 113 full shells' barriers by a mean of 4%, and VASP's r²SCAN from 14 barriers by 1%. In cells four times as large, 9 barriers at charge +1 moved by a mean of 1.4%, and 3 other saddles weren't found again. Real films have rarer and deeper traps, and other defects, than a few small cells do.", "film_alone": {"atoms_in_a_cell": {"Si": 30, "C": 10, "O": 55, "H": 30}, "density_g_per_cm3": 1.79, "r²SCAN_permittivity_at_Γ_as_a_median_of_three_cells": {"static": 3.27, "optical": 2.07}, "gap_at_Γ_eV": {"r²SCAN": 6.36, "r²SCAN+rVV10": 6.22, "PBEsol": 5.68, "HSE06": 7.25, "DD-PBE0": 10.12}}, "definitions": "A cell's barrier is the highest top on the lowest chain of hops found that takes the guest from its lowest site to a site at least 10 Å away, and counts from the lowest site. The search, in r²SCAN, pulled the guest from the low sites in many directions, ran elastic bands between some of them, converged the saddles that mattered, and relaxed to both sides of each. The other methods were run only at the first site and r²SCAN's one or two highest tops, so they can miss their own highest. It's that atom's own barrier, with no field and no other defect. The charge is the whole cell's, and the barrier has no correction for its images. The film's strain energy is that of its atoms as they stand, with the guest taken away, over the untouched film. Its lasting change compares the last site with the first, each emptied and relaxed. Two of the film's atoms count as bonded up to 0.33 Å over their covalent radii's sum, unless both are Si, Ge, B or P and they share two or more N, O or C neighbours. A bond is listed as broken or made only if their distance also changes by over 0.5 Å, and a metal's contacts with metals, Si or Ge aren't listed.", "this_charge's_mean_energy_over_the_stablest_at_mid-gap_eV": {"r²SCAN": 0.63, "HSE06": 0.24}, "mean_barrier_eV": {"r²SCAN": 0.77, "r²SCAN+rVV10": 0.8, "PBEsol": 0.85, "HSE06": 0.68, "DD-PBE0": 0.67}, "methods_spread_percent_of_r²SCAN's": 23, "methods_agree_on_the_cells'_order": false, "rates": {"about": "log₁₀ of the rate a second of such a move, from each method's mean barrier, with an assumed prefactor of 10¹³ a second, no field, and the film and the charge unchanged. An error of 0.2 eV is 1.5 powers of ten at 400 °C.", "100 °C": {"r²SCAN": 2.6, "r²SCAN+rVV10": 2.2, "PBEsol": 1.5, "HSE06": 3.8, "DD-PBE0": 4.0, "r²SCAN's_slowest_and_fastest_cells": [1.6, 3.2]}, "400 °C": {"r²SCAN": 7.2, "r²SCAN+rVV10": 7.0, "PBEsol": 6.6, "HSE06": 7.9, "DD-PBE0": 8.0, "r²SCAN's_slowest_and_fastest_cells": [6.7, 7.6]}}, "by_cell": {"cell 1": {"search": "180 pulls and 16 bands met 70 sites and 18 converged saddles, in 6,454 force calls, of which the last 4,493 gained little or nothing.", "barrier_eV": {"r²SCAN": 0.72, "r²SCAN+rVV10": 0.75, "PBEsol": 0.9, "HSE06": 0.61, "DD-PBE0": 0.56}, "r²SCAN": {"lowest_site": {"film's_bonds_changed": "none", "neighbours_Å": "H 2.01, O 2.41, O 2.42, O 2.48, O 2.51", "guest's_Bader_charge_e": 0.71, "cell's_moment_μB": 2.0, "guest's_Hirshfeld_moment_μB": 1.76, "highest_filled_level": {"over_the_film's_valence_edge_eV": 1.0, "share_on_the_guest": 0.87}, "lowest_empty_level": {"over_the_film's_valence_edge_eV": 3.29, "share_on_the_guest": 0.84}, "film's_strain_energy_eV": 0.54, "atoms_within_3.6_Å_of_the_guest_xyz": "H -0.13 -1.75 0.98; O 1.99 0.78 1.12; O -0.60 2.01 -1.20; O -2.13 -1.23 -0.30; O -1.14 1.85 1.26; C 0.84 -1.95 1.47; O 1.41 -1.44 -1.80; Si 2.31 -0.83 1.31; Si -1.43 2.80 -0.04; O 0.37 0.62 -3.13; Si 0.44 -0.99 -3.06; O -1.04 -1.59 -2.69; H 1.15 -2.92 1.08; Si -2.41 -1.22 -1.92; H 0.61 -2.07 2.53; O -0.37 0.48 3.33; O -2.23 -1.10 2.33; Si -0.56 1.99 2.79; O 3.21 -1.37 0.06; Si -3.14 -1.19 1.01; Si -0.29 2.07 -2.83"}, "highest_top": {"distance_from_the_lowest_site_Å": 4.2, "film's_bonds_changed_since_then": "none", "neighbours_Å": "O 2.30, O 2.40, O 2.68", "guest's_Bader_charge_e": 0.74, "cell's_moment_μB": 2.0, "guest's_Hirshfeld_moment_μB": 1.83, "highest_filled_level": {"over_the_film's_valence_edge_eV": 0.54, "share_on_the_guest": 0.89}, "lowest_empty_level": {"over_the_film's_valence_edge_eV": 2.32, "share_on_the_guest": 0.89}, "film's_strain_energy_eV": 0.46, "atoms_within_3.6_Å_of_the_guest_xyz": "O -1.43 -0.54 1.71; O 1.90 -1.47 0.06; H -0.48 2.25 0.76; O 1.45 -0.31 -2.23; Si 1.59 -1.78 -1.52; C -1.43 2.23 1.32; O 0.15 -2.52 -1.60; O 2.63 0.57 1.50; O -0.66 -2.90 0.82; Si -1.51 0.89 2.58; Si 2.56 -1.05 1.50; H -2.26 2.18 0.61; Si -1.53 -2.20 2.01; H -1.98 1.73 -2.15; O 1.80 2.23 -1.85; O 1.58 -1.58 2.64"}, "hops": [{"top_eV": 0.56, "top_is": "the highest point of a pull or a band, as no saddle converged", "neighbours_at_the_top_Å": "O 2.16, H 2.18, O 2.20", "next_site_eV": 0.39, "neighbours_there_Å": "H 1.98, H 2.21, O 2.29, O 2.38, O 2.44", "guest_moves_Å": 2.8, "film's_largest_move_Å": 0.9, "lesser_sites_passed": 2}, {"top_eV": 0.54, "neighbours_at_the_top_Å": "H 2.27, O 2.28, O 2.29", "next_site_eV": 0.42, "neighbours_there_Å": "H 2.15, O 2.35, O 2.36, O 2.49", "guest_moves_Å": 1.2, "film's_largest_move_Å": 0.8, "lesser_sites_passed": 1}, {"top_eV": 0.72, "neighbours_at_the_top_Å": "O 2.30, O 2.40, O 2.68", "next_site_eV": 0.48, "neighbours_there_Å": "H 1.94, O 2.42, O 2.45, O 2.49", "guest_moves_Å": 2.0, "film's_largest_move_Å": 0.8, "lesser_sites_passed": 1}, {"top_eV": 0.61, "top_is": "the highest point of a pull or a band, as no saddle converged", "neighbours_at_the_top_Å": "H 2.01, O 2.34, O 2.35", "next_site_eV": 0.2, "neighbours_there_Å": "H 1.95, O 2.30, O 2.42, O 2.50", "guest_moves_Å": 1.8, "film's_largest_move_Å": 2.0}, {"top_eV": 0.57, "neighbours_at_the_top_Å": "H 2.28, O 2.28, O 2.40", "next_site_eV": 0.3, "neighbours_there_Å": "O 2.25, O 2.27, O 2.68", "guest_moves_Å": 4.8, "film's_largest_move_Å": 0.6, "lesser_sites_passed": 2}, {"top_eV": 0.47, "neighbours_at_the_top_Å": "O 2.37, O 2.52, O 2.53, O 2.54, O 2.58", "next_site_eV": 0.28, "neighbours_there_Å": "O 2.34, O 2.34, O 2.44, O 2.54", "guest_moves_Å": 1.5, "film's_largest_move_Å": 0.5}], "film's_bonds_changed_at_the_end": "none", "lasting_change_in_the_film_eV": 0.0}}, "cell 2": {"search": "277 pulls and 13 bands met 104 sites and 29 converged saddles, in 8,066 force calls, of which the last 4,010 gained little or nothing.", "barrier_eV": {"r²SCAN": 0.84, "r²SCAN+rVV10": 0.87, "PBEsol": 0.91, "HSE06": 0.75, "DD-PBE0": 0.76}, "r²SCAN": {"lowest_site": {"film's_bonds_changed": "none", "neighbours_Å": "O 2.34, O 2.36, O 2.40, O 2.44, O 2.48", "guest's_Bader_charge_e": 0.72, "cell's_moment_μB": 2.0, "guest's_Hirshfeld_moment_μB": 1.77, "highest_filled_level": {"over_the_film's_valence_edge_eV": 1.4, "share_on_the_guest": 0.87}, "lowest_empty_level": {"over_the_film's_valence_edge_eV": 3.61, "share_on_the_guest": 0.86}, "film's_strain_energy_eV": 0.56, "atoms_within_3.6_Å_of_the_guest_xyz": "O -1.73 -1.37 0.79; O 1.83 0.40 -1.43; O 0.53 0.89 2.16; O 1.28 -1.95 -0.73; O -1.39 -1.03 -1.78; O -1.18 2.37 0.92; Si -2.55 -1.29 -0.64; Si 2.58 -1.06 -1.21; Si 0.04 2.45 1.96; Si -1.04 -2.35 1.94; Si 1.32 1.29 -2.72; O -0.02 0.62 -3.31; O -0.37 -1.40 3.09; O 0.16 -3.21 1.26; Si 0.41 -0.07 3.50; Si -0.91 -0.73 -3.33; Si 0.94 -3.43 -0.14; O -3.52 0.00 -0.62"}, "highest_top": {"distance_from_the_lowest_site_Å": 5.5, "film's_bonds_changed_since_then": "none", "neighbours_Å": "O 2.28, O 2.42, O 2.49", "guest's_Bader_charge_e": 0.74, "cell's_moment_μB": 2.0, "guest's_Hirshfeld_moment_μB": 1.83, "highest_filled_level": {"over_the_film's_valence_edge_eV": 0.67, "share_on_the_guest": 0.89}, "lowest_empty_level": {"over_the_film's_valence_edge_eV": 2.55, "share_on_the_guest": 0.89}, "film's_strain_energy_eV": 0.5, "atoms_within_3.6_Å_of_the_guest_xyz": "O 2.17 0.69 -0.11; O -0.66 1.19 2.00; O -1.20 2.16 -0.35; O -2.35 0.03 -1.30; Si -0.62 2.58 1.13; Si -1.97 1.57 -1.68; O -2.87 -0.34 1.22; O 2.27 -1.42 -1.69; O 0.97 2.89 0.97; Si 2.25 2.35 0.16; Si 3.08 -0.10 -1.28; H -1.90 -2.83 -0.04; Si -3.30 -0.85 -0.26; O 0.71 -0.57 3.32; O -0.93 1.68 -2.91; Si -0.55 0.41 3.44"}, "hops": [{"top_eV": 0.45, "top_is": "the highest point of a pull or a band, as no saddle converged", "neighbours_at_the_top_Å": "O 2.24, O 2.40, O 2.47", "next_site_eV": 0.08, "neighbours_there_Å": "O 2.31, O 2.36, O 2.44, O 2.50", "guest_moves_Å": 0.8, "film's_largest_move_Å": 1.6, "lesser_sites_passed": 1}, {"top_eV": 0.72, "neighbours_at_the_top_Å": "O 2.23, O 2.34, O 2.35, O 2.36, O 2.58", "next_site_eV": 0.42, "neighbours_there_Å": "O 2.28, O 2.32, O 2.36, O 2.47", "guest_moves_Å": 4.2, "film's_largest_move_Å": 0.8, "lesser_sites_passed": 2}, {"top_eV": 0.84, "neighbours_at_the_top_Å": "O 2.28, O 2.42, O 2.49", "next_site_eV": 0.39, "neighbours_there_Å": "O 2.18, O 2.25, O 2.46", "guest_moves_Å": 5.5, "film's_largest_move_Å": 0.4, "lesser_sites_passed": 4}, {"top_eV": 0.62, "neighbours_at_the_top_Å": "O 2.27, O 2.39, O 2.40, O 2.54, Si 2.63", "next_site_eV": 0.44, "neighbours_there_Å": "O 2.25, O 2.26, O 2.57, O 2.66", "guest_moves_Å": 1.2, "film's_largest_move_Å": 0.2}, {"top_eV": 0.59, "neighbours_at_the_top_Å": "O 2.31, O 2.36, O 2.44, O 2.46, O 2.52, Si 2.58", "next_site_eV": 0.39, "neighbours_there_Å": "O 2.33, O 2.38, O 2.45, O 2.54", "guest_moves_Å": 2.6, "film's_largest_move_Å": 0.4, "lesser_sites_passed": 2}, {"top_eV": 0.6, "neighbours_at_the_top_Å": "O 2.26, O 2.34, O 2.44", "next_site_eV": 0.4, "neighbours_there_Å": "O 2.22, O 2.27, O 2.36", "guest_moves_Å": 2.2, "film's_largest_move_Å": 0.3}], "film's_bonds_changed_at_the_end": "none", "lasting_change_in_the_film_eV": 0.0}}, "cell 3": {"search": "170 pulls and 8 bands met 99 sites and 26 converged saddles, in 7,188 force calls, of which the last 4,125 gained little or nothing.", "barrier_eV": {"r²SCAN": 0.76, "r²SCAN+rVV10": 0.79, "PBEsol": 0.73, "HSE06": 0.67, "DD-PBE0": 0.68}, "r²SCAN": {"lowest_site": {"film's_bonds_changed": "none", "neighbours_Å": "O 2.29, O 2.32, O 2.51, O 2.52", "guest's_Bader_charge_e": 0.74, "cell's_moment_μB": 2.0, "guest's_Hirshfeld_moment_μB": 1.8, "highest_filled_level": {"over_the_film's_valence_edge_eV": 1.02, "share_on_the_guest": 0.89}, "lowest_empty_level": {"over_the_film's_valence_edge_eV": 3.14, "share_on_the_guest": 0.86}, "film's_strain_energy_eV": 0.37, "atoms_within_3.6_Å_of_the_guest_xyz": "O 0.91 -0.81 1.94; O -0.59 0.42 -2.21; O 1.92 0.14 -1.61; O 0.44 2.48 -0.03; H -1.76 -0.37 1.80; O -0.72 -2.49 0.87; Si 0.87 0.10 -2.88; H -0.98 1.00 2.66; Si 0.44 -2.38 2.02; O 1.88 1.61 2.02; C -1.89 0.40 2.58; Si 1.91 2.57 0.73; Si 2.21 0.08 2.49; Si -1.89 1.40 -2.51; O -1.71 2.67 -1.51"}, "highest_top": {"distance_from_the_lowest_site_Å": 7.6, "film's_bonds_changed_since_then": "none", "neighbours_Å": "H 2.09, H 2.13, O 2.18, O 2.61", "guest's_Bader_charge_e": 0.7, "cell's_moment_μB": 2.0, "guest's_Hirshfeld_moment_μB": 1.8, "highest_filled_level": {"over_the_film's_valence_edge_eV": 0.54, "share_on_the_guest": 0.8}, "lowest_empty_level": {"over_the_film's_valence_edge_eV": 2.16, "share_on_the_guest": 0.84}, "film's_strain_energy_eV": 0.52, "atoms_within_3.6_Å_of_the_guest_xyz": "H -1.70 1.10 0.51; H -1.70 -0.69 1.08; O 1.91 -1.06 0.09; C -1.83 0.38 1.35; H -1.20 0.66 2.20; O 0.42 -1.80 -1.85; H -2.13 0.63 -1.86; Si 1.41 -2.43 -0.70; O 2.38 1.26 1.33; H -2.69 -0.92 -1.19; Si 3.07 0.11 0.42; O 0.56 -3.31 0.31; H 2.64 1.51 -1.48; C -2.97 -0.05 -1.79; H -0.23 3.41 -0.90; O 0.72 1.08 3.30"}, "hops": [{"top_eV": 0.65, "neighbours_at_the_top_Å": "O 2.33, O 2.52", "next_site_eV": 0.36, "neighbours_there_Å": "O 2.40, O 2.42, O 2.43, O 2.54", "guest_moves_Å": 3.3, "film's_largest_move_Å": 0.2, "lesser_sites_passed": 2}, {"top_eV": 0.54, "top_is": "the highest point of a pull or a band, as no saddle converged", "neighbours_at_the_top_Å": "O 2.32, O 2.40", "next_site_eV": 0.18, "neighbours_there_Å": "H 1.99, O 2.33, O 2.34, O 2.43", "guest_moves_Å": 2.0, "film's_largest_move_Å": 0.3}, {"top_eV": 0.57, "neighbours_at_the_top_Å": "H 2.01, O 2.28, O 2.47", "next_site_eV": 0.35, "neighbours_there_Å": "H 2.15, O 2.23, O 2.25", "guest_moves_Å": 2.9, "film's_largest_move_Å": 0.8, "lesser_sites_passed": 2}, {"top_eV": 0.71, "neighbours_at_the_top_Å": "H 1.99, O 2.27, O 2.64", "next_site_eV": 0.38, "neighbours_there_Å": "H 2.08, H 2.10, H 2.15, O 2.26, O 2.43", "guest_moves_Å": 3.7, "film's_largest_move_Å": 0.6, "lesser_sites_passed": 3}, {"top_eV": 0.76, "neighbours_at_the_top_Å": "H 2.09, H 2.13, O 2.18, O 2.61", "next_site_eV": 0.12, "neighbours_there_Å": "O 2.26, O 2.33, O 2.34", "guest_moves_Å": 3.1, "film's_largest_move_Å": 1.3, "lesser_sites_passed": 1}, {"top_eV": 0.4, "top_is": "the highest point of a pull or a band, as no saddle converged", "neighbours_at_the_top_Å": "H 2.01, O 2.28, O 2.33, O 2.46", "next_site_eV": 0.22, "neighbours_there_Å": "H 1.93, O 2.35, O 2.36, O 2.36, O 2.54", "guest_moves_Å": 1.5, "film's_largest_move_Å": 0.4}], "film's_bonds_changed_at_the_end": "none", "lasting_change_in_the_film_eV": 0.0}}}, "run_times": ["further relaxations at one charge, in r²SCAN at the searches' cutoff, in our DFT code, 3 runs (126 atoms): 134 to 141 s each on one H100.", "a stretch of the search for hops, in r²SCAN at the searches' cutoff, in our DFT code, 3 runs (126 atoms): 2,183 to 2,845 s each on one H100.", "bands that could complete a lower chain, in r²SCAN at the searches' cutoff, in our DFT code, 3 runs (126 atoms): 97 to 215 s each on one H100.", "single points in r²SCAN, with the search for lower states, in our DFT code, 9 runs (125 to 126 atoms): 145 to 1,640 s each on 8 vCPUs (AMD EPYC 9755, Intel Xeon).", "single points in r²SCAN, then r²SCAN+rVV10, then PBEsol, with the search for lower states, in our DFT code, 9 runs (126 atoms): 201 to 853 s each on 8 vCPUs (AMD EPYC 9755, Intel Xeon).", "single points in HSE06, then DD-PBE0, with the search for lower states, in our DFT code, 9 runs (126 atoms): 36 to 47 s each on one H100.", "relaxations of the film with the guest taken out, in r²SCAN at the searches' cutoff, in our DFT code, 3 runs (125 atoms): 160 to 233 s each on 4 vCPUs (AMD EPYC 9755)."]}